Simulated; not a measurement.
{"formula": "Sr5OS4", "space_group": "I4", "property": "large polarons", "method": {"name": "r²SCAN+rVV10, by Fröhlich's model and Feynman's solution of it, from the band masses, the Born charges and the vibrations at Γ, with the response to a field in r²SCAN", "program": "dft", "known_error": "In our tests on six simple semiconductors and halides, the electrons' coupling lay within 20% of the value that follows from measurements in five (listed by Devreese, arXiv:cond-mat/0004497) and was half of it in CuCl (whose measured phonon we took from memory), and holes, edges of d or f bands and compounds of Pb, Bi or Po weren't tested."}, "notes": ["Masses are in electron masses, at the polar phonons' energy from each band edge, and α is the Fröhlich coupling. The model leaves out short-range forces, which can trap a carrier whatever its α.", "Here k is in the reciprocal vectors of the cell that is given.", "The remaining notes are on the crystal's structure and ground state.", "The gap in r²SCAN+rVV10 is typically 20 to 30% too narrow, by our tests."], "structure": {"cell": {"a": 9.22, "c": 5.959}, "sites": [["Sr", "2a", 0, 0, 0], ["Sr", "8c", 0.0906, 0.2784, 0.4559], ["O", "2a", 0, 0, 0.415], ["S", "8c", 0.0955, 0.2992, 0.9536]], "relaxed_in": "r²SCAN+rVV10", "starting_structure": "a calculated one from the Alexandria database"}, "values": {"electron_frohlich_coupling": null, "electron_polaron_binding_meV": null, "electron_polaron_mass_m_e": null, "hole_frohlich_coupling": 3.16, "hole_polaron_binding_meV": 117, "hole_polaron_mass_m_e": 2.2, "mean_longitudinal_polar_phonon_meV": 35}, "ground_state": {"method": "r²SCAN+rVV10", "program": "dft", "energy_above_hull_meV_per_atom": 81, "magnetic_order": "none"}, "notes_on_the_results": {"notes": ["ε∞ is 4.19 and ε₀ is 13.4, and 1/ε∞ − 1/ε₀, as a mean over directions, is 0.163. The longitudinal polar modes that screen most lie between 18 and 41 meV.", "Electrons, at the zone-boundary point k = (0.5, 0.5, 0): the conductivity mass is 0.50, and α uses ⟨√m⟩² = 0.54. Summed over the polar modes, α is 2.39, and with a mean phonon of 35 meV the length √(ħ/2mω) is 14.2 Å. The polaron is bound by 87.0 meV, and its mass is 0.84. By direction and band, the masses run from about 0.37 to 1.4 or more, so one mass stands for them only roughly. None of these numbers for the electrons counts as a value, since in r²SCAN+rVV10 another valley at the zone-boundary point k = (1, 0, 0), or a flat stretch of the band, lies within 0.05 eV of their edge, and the model leaves that out.", "Holes, at Γ: the conductivity mass is 0.96, and α uses ⟨√m⟩² = 0.97, over 2 bands. Summed over the polar modes, α is 3.16, and with a mean phonon of 36 meV the length √(ħ/2mω) is 10.5 Å. The polaron is bound by 117 meV, and its mass is 2.2. With the band's anisotropy, the coupling is taken to add to the polaron's mass as α = 3.66 would in a round band. The bands' mixing, which is left out, would make the polaron heavier. By direction and band, the masses run from about 0.28 to 2.9 or more, so one mass stands for them only roughly."]}, "run_times": {"this_property": ["r²SCAN+rVV10 finite-difference Γ-point phonons with their ground state (10 atoms, 45 k-points): 88 s on 16 vCPUs (Intel Xeon).", "r²SCAN DFPT permittivity and Born charges with their ground state (10 atoms, 45 k-points, further k-points of its own for the field's response): 14 s on 16 vCPUs (Intel Xeon).", "r²SCAN+rVV10 single point with band energies (10 atoms, 45 k-points, bands at 91 k-points): 9 s on 16 vCPUs (AMD EPYC).", "r²SCAN+rVV10 single point with band energies, 3 runs (10 atoms, 45 k-points): from 11 s (bands at 3 k-points) to 33 s (bands at 49 k-points) on 4 vCPUs (Intel Xeon), summing to 56 s.", "Together these used 33 vCPU-minutes."]}}